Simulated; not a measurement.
{"formula": "C32H32N2O2", "space_group": "P-1", "property": "band gap under pressure", "method": {"name": "r²SCAN+rVV10, from cells of slightly less and more volume with the shape and atoms relaxed, at 0 K", "program": "dft", "known_error": "In our tests of r²SCAN on nine mostly stiff crystals without moments, the gap's dE/d ln V was on average 1.0 eV from the measured one and its dE/dP 7 meV per GPa, though a soft crystal's error per GPa can be many times that."}, "notes": ["Its molecules, chains or layers are only weakly bound to one another, so the modulus, and any slope per GPa, is rough."], "caution": "The crystal's structure or ground state is in some doubt; see the notes after the results.", "structure": {"cell": {"a": 7.47, "b": 8.405, "c": 10.488, "alpha": 96.59, "beta": 110.34, "gamma": 82.59}, "sites": [["C", "2i", 0.035, 0.1319, 0.4414], ["C", "2i", 0.0637, 0.2685, 0.3768], ["C", "2i", 0.0302, 0.7356, 0.7664], ["C", "2i", 0.0725, 0.9914, 0.6389], ["C", "2i", 0.1078, 0.1194, 0.5824], ["C", "2i", 0.1634, 0.5653, 0.2616], ["C", "2i", 0.1678, 0.3934, 0.4457], ["C", "2i", 0.2188, 0.6993, 0.2254], ["C", "2i", 0.2137, 0.532, 0.3988], ["C", "2i", 0.3051, 0.1837, 0.0039], ["C", "2i", 0.3142, 0.9806, 0.1606], ["C", "2i", 0.3252, 0.807, 0.327], ["C", "2i", 0.3246, 0.6413, 0.4984], ["C", "2i", 0.3671, 0.3426, 0.9859], ["C", "2i", 0.3807, 0.1397, 0.1518], ["C", "2i", 0.3797, 0.776, 0.4644], ["H", "2i", 0.0804, 0.4854, 0.1805], ["H", "2i", 0.1793, 0.719, 0.1186], ["H", "2i", 0.1483, 0.1882, 0.9665], ["H", "2i", 0.1572, 0.9862, 0.12], ["H", "2i", 0.1292, 0.9873, 0.7487], ["H", "2i", 0.1913, 0.2104, 0.6505], ["H", "2i", 0.2301, 0.3871, 0.5554], ["H", "2i", 0.3129, 0.3707, 0.879], ["H", "2i", 0.3549, 0.0865, 0.9414], ["H", "2i", 0.3696, 0.8843, 0.1009], ["H", "2i", 0.3131, 0.4422, 0.0434], ["H", "2i", 0.3292, 0.2335, 0.2158], ["H", "2i", 0.3677, 0.6177, 0.6052], ["H", "2i", 0.4623, 0.8603, 0.5417], ["H", "2i", 0.5232, 0.3402, 1.0218], ["H", "2i", 0.5378, 0.1327, 0.1913], ["O", "2i", 0.3794, 0.943, 0.3006], ["N", "2i", 0.1104, 0.7453, 0.8832]], "relaxed_in": "r²SCAN+rVV10", "starting_structure": "a measured one from the Crystallography Open Database"}, "values": {"gap_slope_with_pressure_meV_per_GPa": -137, "gap_slope_with_log_volume_eV": 1.49, "least_direct_gap_slope_with_log_volume_eV": 1.46, "hydrostatic_bulk_modulus_GPa": 10.8}, "ground_state": {"method": "r²SCAN+rVV10", "program": "dft", "energy_above_hull_meV_per_atom": 183, "band_gap_eV": 1.47, "magnetic_order": "none"}, "notes_on_the_results": {"notes": ["With 2% less and more volume (steps of 0.02 in ln V), and the shape and atoms relaxed, the pressure changes by +0.24 and −0.20 GPa, which is a bulk modulus of 10.8 GPa. Each 1% of volume changes a by 0.56%, b by 0.05% and c by 0.47%, and the angles too.", "The r²SCAN+rVV10 gap changes by −30 meV when squeezed and by +29 meV when stretched, so dE/d ln V is 1.49 eV and dE/dP is −136.9 meV per GPa.", "The least direct gap changes by −29 meV when squeezed and by +29 meV when stretched, so its dE/d ln V is 1.46 eV and its dE/dP is −134.3 meV per GPa.", "The remaining notes are on the crystal's structure and ground state.", "The crystal's relaxation moved far from the starting structure.", "Its volume ends 7% smaller than in the measured structure from which it began. The calculation leaves out thermal and zero-point expansion.", "In our tests on crystals of molecules, so narrow a gap in r²SCAN+rVV10 was typically 25 to 40% narrower than HSE06's, which may itself be too narrow."]}, "run_times": {"this_property": ["r²SCAN+rVV10 relaxation in a fixed cell, 11 runs (68 atoms, 75 k-points): from 62 s (8 steps) to 3.5 min (9 steps) on 16 vCPUs (Intel Xeon), summing to 20 min.", "r²SCAN+rVV10 single point with band energies, 3 runs (68 atoms, 18 k-points, bands at 38 k-points): 16 to 21 s each on 16 vCPUs (Intel Xeon), summing to 56 s.", "Together these used 5.7 vCPU-hours."]}}